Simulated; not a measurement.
{"formula": "Rb2Pu2F7", "space_group": "Cmmm", "property": "relaxed structure and formation energy", "method": {"name": "r²SCAN+U (U = 1 eV on Pu)", "program": "dft", "known_error": "On 18 oxides and halides of Np and Pu in our tests, each left out of the fit of its elements' energies, it missed measured formation enthalpies by 0.04 eV per atom on average, but, partly against estimated enthalpies, it put some halides 0.05 to 0.27 too low."}, "notes": ["A learned potential took the relaxation's first steps, and DFT finished it. No distortion of lower symmetry was looked for, except any that an order of spins or orbitals brings, so the crystal may be unstable against one.", "The values with spin–orbit coupling rest on a further run, with no atom moved and the spins started along c. All the others leave it out.", "The hull is built from a list of measured and predicted phases of these elements, in the same method. Most of those were relaxed by a learned potential and then loosely by DFT, which in a few left the potential's cell as it was.", "The energies of the metals with a U, and of O₂, F₂ and Cl₂, each have a shift that is fitted to measured formation enthalpies.", "The density takes Pu's mass number as 244.", "The states at the Fermi level are averaged over about 0.1 eV.", "A label such as F1 counts that element's sites, in the structure's order.", "The formation energy is relative to bcc Rb, Pu's fitted energy and F₂'s fitted energy.", "Our list of phases has no other structure of this formula, so none was compared.", "The moments on plutonium are the spins alone, without the orbital moment, which opposes the spin and is usually as large or larger. The real moments on plutonium, and their order, may be quite different, and in many such metals they vanish. With five 5f electrons plutonium's real moment is about 1 μB at most, and with six it is zero, so a larger spin here doesn't mean a larger real moment.", "Plutonium has no stable isotope, so this crystal is radioactive.", "The formation energy isn't corrected for spin–orbit coupling.", "r²SCAN+U can choose the wrong magnetic order, or give one to a crystal that really has none."], "caution": "Some of these results are doubtful; see the notes after them.", "values": {"formation_energy_eV_per_atom": -3.578, "energy_above_hull_meV_per_atom": 63, "band_gap_eV": 0.0, "states_at_fermi_level_per_eV_per_atom": 0.59, "unenhanced_sommerfeld_coefficient_mJ_per_K2_per_mol_of_atoms": 1.4, "density_g_per_cm3": 5.99, "volume_Å3_per_atom": 19.97, "magnetic_order": "ferromagnetic", "kind_of_order_is_decided_in_this_method": false, "net_moment_μB_per_formula_unit": 10.99, "band_gap_with_spin_orbit_eV": 0.0, "states_at_fermi_level_with_spin_orbit_per_eV_per_atom": 0.65, "dimensions_of_bonding": 3, "is_polar": false, "nearest_neighbours_Å": {"Pu–F": 2.42, "Rb–F": 2.7}, "neighbours": {"Rb": "6 F (2 at 2.70 and 4 at 2.82 Å)", "Pu": "7 F (3 at 2.42 and 4 at 2.43 Å)", "F1": "2 Pu at 2.42 Å (180° apart)", "F2": "2 Pu at 2.42 Å (109° apart) and 2 Rb at 2.70 Å", "F3": "2 Pu at 2.43 Å (110° apart) and 2 Rb at 2.82 Å"}, "shortest_distances_of_other_pairs_Å": {"Rb–Rb": 3.8, "Pu–Pu": 3.94}, "lowest_mixture_of_other_formulas": [{"formula": "RbPuF4", "space_group": "Pnma", "share_of_atoms": 0.727, "formation_energy_eV_per_atom": -3.809, "structure_is_by_analogy": true}, {"formula": "Rb2PuF5", "space_group": "Pnma", "share_of_atoms": 0.242, "formation_energy_eV_per_atom": -3.592, "structure_is_from": "Alexandria"}, {"formula": "Pu", "share_of_atoms": 0.03}], "energy_above_that_mixture_meV_per_atom": 63}, "structure": {"cell": {"a": 7.895, "b": 8.766, "c": 6.347}, "sites": [["Rb", "4g", 0.2594, 0, 0], ["Pu", "4j", 0, 0.2245, 0.5], ["F", "2c", 0.5, 0, 0.5], ["F", "4k", 0, 0, 0.2783], ["F", "8m", 0.25, 0.25, 0.2791]], "relaxed_in": "r²SCAN+U (U = 1 eV on Pu)", "before_relaxation": {"source": "a calculated one from the Alexandria database", "space_group": "Cmmm", "cell": {"a": 7.919, "b": 8.779, "c": 6.475}, "sites": [["Rb", "4g", 0.2573, 0, 0], ["Pu", "4j", 0, 0.2248, 0.5], ["F", "2c", 0.5, 0, 0.5], ["F", "4k", 0, 0, 0.2824], ["F", "8m", 0.25, 0.25, 0.281]]}}, "notes_on_the_results": {"notes": ["Through its 7 F, Pu shares edges with 3 Pu, and a corner with 1 Pu. That count leaves out Rb.", "The lowest calculated mixture of competing phases rests on the fitted energy of Pu, with which that metal's compounds can be off by 1 eV for each of its atoms. Alloys and other metal-rich compounds of Pu are left out in r²SCAN+U, and one of them might lower the mixture.", "The magnetic order is undecided, since the lowest states are too close to rank with confidence.", "Occupations of the f shells' natural orbitals, out of 1 for each spin, with U = 1 eV on Pu: Pu, majority 1.00 × 2, 0.99 × 2, 0.97, 0.49, 0.04 and minority 0.03, 0.02 × 2, 0.01 × 4. These 5f orbitals are found without spin–orbit coupling, which would mix them, so the real states are combinations of them.", "The electrons with a U may settle in several states, and this is the lowest that a search found in this cell.", "The crystal comes out as a metal with its U, which suits insulators: a U favours moments, and an order of charges or orbitals that would open a gap can be missed."]}, "run_times": {"relaxation_and_ground_state": ["The learned potential PET-OMat, first guess at the structure, which DFT may not use (11 atoms): 12 s on 4 vCPUs (Intel Xeon).", "r²SCAN+U single point, 9 runs (11 atoms, spin-polarised): from 19 s (32 k-points, light settings) to 81 s (144 k-points, light settings) on 4 vCPUs (Intel Xeon), summing to 7.3 min.", "r²SCAN+U single point, 16 runs (spin-polarised): from 10 s (22 atoms, 80 k-points, light settings) to 4.4 min (44 atoms, 128 k-points) on 16 vCPUs, summing to 11 min.", "r²SCAN+U search for the lowest filling of the orbitals, 2 runs (11 atoms, 3×3×3 k-mesh, spin-polarised, light settings): 20 s to 3.8 min each on 4 vCPUs (Intel Xeon).", "r²SCAN+U relaxation (11 atoms, 192 k-points, spin-polarised, 6 steps): 49 s on 16 vCPUs (AMD EPYC).", "r²SCAN+U single point with band energies, 2 runs (11 atoms, 512 k-points, spin-polarised): 67 s (bands at 15 k-points) and 1.8 min (bands at 188 k-points) on 16 vCPUs (Intel Xeon).", "r²SCAN+U single point with density of states (11 atoms, 108 k-points, 864-point k-mesh for the density of states, spin-polarised): 30 s on 16 vCPUs (Intel Xeon).", "r²SCAN+U+SOC single point with density of states (11 atoms, 108 k-points, 864-point k-mesh for the density of states): 89 s on 16 vCPUs (AMD EPYC).", "Together these used 5.2 vCPU-hours."]}}